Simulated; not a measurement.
{"series": "on α-cristobalite SiO₂(101) with 4.9 single silanols per nm²: first M(C₅H₅)₂ binds at O–H and loses Cp as CpH; and in this step H₂S replaces the grafted group's Cp with SH, releasing CpH", "what_changes": "the central atom M", "about": "These values are gathered from the members' own records, and the series may have further members that aren't given here. A pair of members is compared in the methods that have both. The methods disagree on it if two put it in opposite orders, each by more than any stated margin, and it's otherwise too close to tell if one is within that margin. Signs are counted likewise. A percentage is null where the mean size is within the margin. Agreement between methods doesn't show that they're right.", "quantities": [{"quantity": "the barrier from the lowest earlier minimum on the surface to the saddle, in eV", "methods_and_checks": ["Plane-wave PAW DFT on slabs in the DFT code, with no zero-point terms. A learned potential proposed the structures, r²SCAN+rVV10 converged them, and any other method is a single point on those. This sort of step missed our check against measurements. Against 4 measured apparent activation energies, of silanes with silica's OH and of water with Al–CH₃, with zero-point terms added, r²SCAN+rVV10 was off by 0.27 eV on average (31% of their mean size), and too low in 2. On the same structures the error was 0.26 eV (30%) in HSE06-D3(BJ), 0.28 eV (33%) in rev-vdW-DF2, 0.48 eV (56%) in RPBE. Of 5 differences over 0.3 eV between those cases, r²SCAN+rVV10 had the right sign in 3, and was off by 0.45 eV (55%) on average. One reference was measured in supercritical CO₂, and one is our slope through two measured rates. No barrier of a metal precursor, or on a nitride, was checked. As a rough test of energies, one molecule's ligand exchanges in r²SCAN+rVV10 released this share of a whole cycle's measured heat, which includes the film's condensation: 72% for Al₂O₃. RPBE has no dispersion term, so can put a state that dispersion binds, as it does a large adsorbed molecule, far too high. The methods' agreement is therefore also counted without it."], "members": [{"member": "Co", "note": "Its own record lists a doubt. ", "r²SCAN+rVV10": 0.62, "HSE06-D3(BJ)": 0.98, "rev-vdW-DF2": 0.53, "RPBE": 0.58, "ωB97M-V": 1.16}, {"member": "Fe", "r²SCAN+rVV10": 0.57, "HSE06-D3(BJ)": 0.54, "rev-vdW-DF2": 0.56, "RPBE": 0.41, "ωB97M-V": 0.83}, {"member": "Mn", "r²SCAN+rVV10": 0.37, "HSE06-D3(BJ)": 0.37, "rev-vdW-DF2": 0.34, "RPBE": 0.12, "ωB97M-V": 0.68}, {"member": "Ni", "note": "Its own record lists a doubt.", "r²SCAN+rVV10": 0.9, "HSE06-D3(BJ)": 1.38, "rev-vdW-DF2": 0.84, "RPBE": 0.81, "ωB97M-V": 1.48}], "agreement": {"margin": 0.03, "all methods but RPBE": {"on_each_member's_sign": {"agree": 4, "disagree": 0}, "on_each_pair's_order": {"agree": 5, "disagree": 0, "too_close_to_tell": 1}}, "all methods": {"on_each_member's_sign": {"agree": 4, "disagree": 0}, "on_each_pair's_order": {"agree": 5, "disagree": 0, "too_close_to_tell": 1}}, "HSE06-D3(BJ) against r²SCAN+rVV10": {"on_each_member's_sign": {"agree": 4, "disagree": 0}, "on_each_pair's_order": {"agree": 6, "disagree": 0}, "mean_difference": 0.202, "mean_absolute_difference_as_percent_of_the_mean_size": 35.4, "mean_absolute_difference_in_changes_between_members_as_percent_of_their_mean_size": 115.2}, "rev-vdW-DF2 against r²SCAN+rVV10": {"on_each_member's_sign": {"agree": 4, "disagree": 0}, "on_each_pair's_order": {"agree": 5, "disagree": 0, "too_close_to_tell": 1}, "mean_difference": -0.0475, "mean_absolute_difference_as_percent_of_the_mean_size": 7.7, "mean_absolute_difference_in_changes_between_members_as_percent_of_their_mean_size": 16.5}, "ωB97M-V against r²SCAN+rVV10": {"on_each_member's_sign": {"agree": 4, "disagree": 0}, "on_each_pair's_order": {"agree": 6, "disagree": 0}, "mean_difference": 0.422, "mean_absolute_difference_as_percent_of_the_mean_size": 68.7, "mean_absolute_difference_in_changes_between_members_as_percent_of_their_mean_size": 72.6}, "RPBE against r²SCAN+rVV10": {"on_each_member's_sign": {"agree": 4, "disagree": 0}, "on_each_pair's_order": {"agree": 6, "disagree": 0}, "mean_difference": -0.135, "mean_absolute_difference_as_percent_of_the_mean_size": 22.0, "mean_absolute_difference_in_changes_between_members_as_percent_of_their_mean_size": 42.7}}}, {"quantity": "the largest rise on the whole way from the reactants to the products, any desorption included, in eV", "methods_and_checks": ["Plane-wave PAW DFT on slabs in the DFT code, with no zero-point terms. A learned potential proposed the structures, r²SCAN+rVV10 converged them, and any other method is a single point on those. This sort of step missed our check against measurements. Against 4 measured apparent activation energies, of silanes with silica's OH and of water with Al–CH₃, with zero-point terms added, r²SCAN+rVV10 was off by 0.27 eV on average (31% of their mean size), and too low in 2. On the same structures the error was 0.26 eV (30%) in HSE06-D3(BJ), 0.28 eV (33%) in rev-vdW-DF2, 0.48 eV (56%) in RPBE. Of 5 differences over 0.3 eV between those cases, r²SCAN+rVV10 had the right sign in 3, and was off by 0.45 eV (55%) on average. One reference was measured in supercritical CO₂, and one is our slope through two measured rates. No barrier of a metal precursor, or on a nitride, was checked. As a rough test of energies, one molecule's ligand exchanges in r²SCAN+rVV10 released this share of a whole cycle's measured heat, which includes the film's condensation: 72% for Al₂O₃. RPBE has no dispersion term, so can put a state that dispersion binds, as it does a large adsorbed molecule, far too high. The methods' agreement is therefore also counted without it."], "members": [{"member": "Co", "note": "Its own record lists a doubt. ", "r²SCAN+rVV10": 1.23, "HSE06-D3(BJ)": 0.98, "rev-vdW-DF2": 1.77, "RPBE": 0.73, "ωB97M-V": 1.16}, {"member": "Fe", "r²SCAN+rVV10": 1.1, "HSE06-D3(BJ)": 0.79, "rev-vdW-DF2": 1.04, "RPBE": 0.42, "ωB97M-V": 0.83}, {"member": "Mn", "r²SCAN+rVV10": 0.82, "HSE06-D3(BJ)": 0.77, "rev-vdW-DF2": 0.73, "RPBE": 0.19, "ωB97M-V": 0.81}, {"member": "Ni", "note": "Its own record lists a doubt.", "r²SCAN+rVV10": 1.26, "HSE06-D3(BJ)": 1.38, "rev-vdW-DF2": 1.68, "RPBE": 0.83, "ωB97M-V": 1.48}], "agreement": {"margin": 0.03, "all methods but RPBE": {"on_each_member's_sign": {"agree": 4, "disagree": 0}, "on_each_pair's_order": {"agree": 4, "disagree": 1, "too_close_to_tell": 1}}, "all methods": {"on_each_member's_sign": {"agree": 4, "disagree": 0}, "on_each_pair's_order": {"agree": 4, "disagree": 1, "too_close_to_tell": 1}}, "HSE06-D3(BJ) against r²SCAN+rVV10": {"on_each_member's_sign": {"agree": 4, "disagree": 0}, "on_each_pair's_order": {"agree": 4, "disagree": 0, "too_close_to_tell": 2}, "mean_difference": -0.123, "mean_absolute_difference_as_percent_of_the_mean_size": 16.6, "mean_absolute_difference_in_changes_between_members_as_percent_of_their_mean_size": 102.8}, "rev-vdW-DF2 against r²SCAN+rVV10": {"on_each_member's_sign": {"agree": 4, "disagree": 0}, "on_each_pair's_order": {"agree": 5, "disagree": 0, "too_close_to_tell": 1}, "mean_difference": 0.202, "mean_absolute_difference_as_percent_of_the_mean_size": 25.2, "mean_absolute_difference_in_changes_between_members_as_percent_of_their_mean_size": 163.4}, "ωB97M-V against r²SCAN+rVV10": {"on_each_member's_sign": {"agree": 4, "disagree": 0}, "on_each_pair's_order": {"agree": 4, "disagree": 0, "too_close_to_tell": 2}, "mean_difference": -0.0325, "mean_absolute_difference_as_percent_of_the_mean_size": 12.9, "mean_absolute_difference_in_changes_between_members_as_percent_of_their_mean_size": 105.5}, "RPBE against r²SCAN+rVV10": {"on_each_member's_sign": {"agree": 4, "disagree": 0}, "on_each_pair's_order": {"agree": 5, "disagree": 0, "too_close_to_tell": 1}, "mean_difference": -0.56, "mean_absolute_difference_as_percent_of_the_mean_size": 50.8, "mean_absolute_difference_in_changes_between_members_as_percent_of_their_mean_size": 60.7}}}, {"quantity": "the saddle's energy from the gas, in eV", "methods_and_checks": ["Plane-wave PAW DFT on slabs in the DFT code, with no zero-point terms. A learned potential proposed the structures, r²SCAN+rVV10 converged them, and any other method is a single point on those. This sort of step missed our check against measurements. Against 4 measured apparent activation energies, of silanes with silica's OH and of water with Al–CH₃, with zero-point terms added, r²SCAN+rVV10 was off by 0.27 eV on average (31% of their mean size), and too low in 2. On the same structures the error was 0.26 eV (30%) in HSE06-D3(BJ), 0.28 eV (33%) in rev-vdW-DF2, 0.48 eV (56%) in RPBE. Of 5 differences over 0.3 eV between those cases, r²SCAN+rVV10 had the right sign in 3, and was off by 0.45 eV (55%) on average. One reference was measured in supercritical CO₂, and one is our slope through two measured rates. No barrier of a metal precursor, or on a nitride, was checked. As a rough test of energies, one molecule's ligand exchanges in r²SCAN+rVV10 released this share of a whole cycle's measured heat, which includes the film's condensation: 72% for Al₂O₃. RPBE has no dispersion term, so can put a state that dispersion binds, as it does a large adsorbed molecule, far too high. The methods' agreement is therefore also counted without it."], "members": [{"member": "Co", "note": "Its own record lists a doubt. ", "r²SCAN+rVV10": -0.23, "HSE06-D3(BJ)": 0.55, "rev-vdW-DF2": -0.84, "RPBE": -0.08, "ωB97M-V": 0.79}, {"member": "Fe", "r²SCAN+rVV10": 0.02, "HSE06-D3(BJ)": -0.02, "rev-vdW-DF2": 0.08, "RPBE": 0.42, "ωB97M-V": 0.3}, {"member": "Mn", "r²SCAN+rVV10": -0.15, "HSE06-D3(BJ)": -0.14, "rev-vdW-DF2": -0.11, "RPBE": 0.19, "ωB97M-V": 0.15}, {"member": "Ni", "note": "Its own record lists a doubt.", "r²SCAN+rVV10": 0.32, "HSE06-D3(BJ)": 0.98, "rev-vdW-DF2": 0.11, "RPBE": 0.75, "ωB97M-V": 1.14}], "agreement": {"margin": 0.03, "all methods but RPBE": {"on_each_member's_sign": {"agree": 1, "disagree": 2, "too_close_to_tell": 1}, "on_each_pair's_order": {"agree": 3, "disagree": 2, "too_close_to_tell": 1}}, "all methods": {"on_each_member's_sign": {"agree": 1, "disagree": 2, "too_close_to_tell": 1}, "on_each_pair's_order": {"agree": 3, "disagree": 2, "too_close_to_tell": 1}}, "HSE06-D3(BJ) against r²SCAN+rVV10": {"on_each_member's_sign": {"agree": 2, "disagree": 1, "too_close_to_tell": 1}, "on_each_pair's_order": {"agree": 4, "disagree": 2}, "mean_difference": 0.352, "mean_absolute_difference_as_percent_of_the_mean_size": 206.9, "mean_absolute_difference_in_changes_between_members_as_percent_of_their_mean_size": 170.9}, "rev-vdW-DF2 against r²SCAN+rVV10": {"on_each_member's_sign": {"agree": 3, "disagree": 0, "too_close_to_tell": 1}, "on_each_pair's_order": {"agree": 5, "disagree": 0, "too_close_to_tell": 1}, "mean_difference": -0.18, "mean_absolute_difference_as_percent_of_the_mean_size": 127.8, "mean_absolute_difference_in_changes_between_members_as_percent_of_their_mean_size": 124.2}, "ωB97M-V against r²SCAN+rVV10": {"on_each_member's_sign": {"agree": 1, "disagree": 2, "too_close_to_tell": 1}, "on_each_pair's_order": {"agree": 4, "disagree": 2}, "mean_difference": 0.605, "mean_absolute_difference_as_percent_of_the_mean_size": 336.1, "mean_absolute_difference_in_changes_between_members_as_percent_of_their_mean_size": 150.5}, "RPBE against r²SCAN+rVV10": {"on_each_member's_sign": {"agree": 2, "disagree": 1, "too_close_to_tell": 1}, "on_each_pair's_order": {"agree": 6, "disagree": 0}, "mean_difference": 0.33, "mean_absolute_difference_as_percent_of_the_mean_size": 183.3, "mean_absolute_difference_in_changes_between_members_as_percent_of_their_mean_size": 49.5}}}, {"quantity": "the adsorption energy, in eV", "methods_and_checks": ["Plane-wave PAW DFT on slabs in the DFT code, with no zero-point terms. A learned potential proposed the structures, r²SCAN+rVV10 converged them, and any other method is a single point on those. This sort of step missed our check against measurements. Against 4 measured apparent activation energies, of silanes with silica's OH and of water with Al–CH₃, with zero-point terms added, r²SCAN+rVV10 was off by 0.27 eV on average (31% of their mean size), and too low in 2. On the same structures the error was 0.26 eV (30%) in HSE06-D3(BJ), 0.28 eV (33%) in rev-vdW-DF2, 0.48 eV (56%) in RPBE. Of 5 differences over 0.3 eV between those cases, r²SCAN+rVV10 had the right sign in 3, and was off by 0.45 eV (55%) on average. One reference was measured in supercritical CO₂, and one is our slope through two measured rates. No barrier of a metal precursor, or on a nitride, was checked. As a rough test of energies, one molecule's ligand exchanges in r²SCAN+rVV10 released this share of a whole cycle's measured heat, which includes the film's condensation: 72% for Al₂O₃. RPBE has no dispersion term, so can put a state that dispersion binds, as it does a large adsorbed molecule, far too high. The methods' agreement is therefore also counted without it."], "members": [{"member": "Co", "note": "Its own record lists a doubt. ", "r²SCAN+rVV10": -0.85, "HSE06-D3(BJ)": -0.43, "rev-vdW-DF2": -1.37, "RPBE": -0.66, "ωB97M-V": -0.37}, {"member": "Fe", "r²SCAN+rVV10": -0.55, "HSE06-D3(BJ)": -0.56, "rev-vdW-DF2": -0.49, "RPBE": 0.01, "ωB97M-V": -0.52}, {"member": "Mn", "r²SCAN+rVV10": -0.53, "HSE06-D3(BJ)": -0.51, "rev-vdW-DF2": -0.45, "RPBE": 0.06, "ωB97M-V": -0.53}, {"member": "Ni", "note": "Its own record lists a doubt.", "r²SCAN+rVV10": -0.58, "HSE06-D3(BJ)": -0.39, "rev-vdW-DF2": -0.73, "RPBE": -0.06, "ωB97M-V": -0.34}], "agreement": {"margin": 0.03, "all methods but RPBE": {"on_each_member's_sign": {"agree": 4, "disagree": 0}, "on_each_pair's_order": {"agree": 0, "disagree": 4, "too_close_to_tell": 2}}, "all methods": {"on_each_member's_sign": {"agree": 2, "disagree": 1, "too_close_to_tell": 1}, "on_each_pair's_order": {"agree": 0, "disagree": 4, "too_close_to_tell": 2}}, "HSE06-D3(BJ) against r²SCAN+rVV10": {"on_each_member's_sign": {"agree": 4, "disagree": 0}, "on_each_pair's_order": {"agree": 1, "disagree": 3, "too_close_to_tell": 2}, "mean_difference": 0.155, "mean_absolute_difference_as_percent_of_the_mean_size": 25.5, "mean_absolute_difference_in_changes_between_members_as_percent_of_their_mean_size": 147.5}, "rev-vdW-DF2 against r²SCAN+rVV10": {"on_each_member's_sign": {"agree": 4, "disagree": 0}, "on_each_pair's_order": {"agree": 4, "disagree": 0, "too_close_to_tell": 2}, "mean_difference": -0.133, "mean_absolute_difference_as_percent_of_the_mean_size": 32.3, "mean_absolute_difference_in_changes_between_members_as_percent_of_their_mean_size": 203.0}, "ωB97M-V against r²SCAN+rVV10": {"on_each_member's_sign": {"agree": 4, "disagree": 0}, "on_each_pair's_order": {"agree": 0, "disagree": 3, "too_close_to_tell": 3}, "mean_difference": 0.188, "mean_absolute_difference_as_percent_of_the_mean_size": 29.9, "mean_absolute_difference_in_changes_between_members_as_percent_of_their_mean_size": 166.7}, "RPBE against r²SCAN+rVV10": {"on_each_member's_sign": {"agree": 2, "disagree": 1, "too_close_to_tell": 1}, "on_each_pair's_order": {"agree": 4, "disagree": 0, "too_close_to_tell": 2}, "mean_difference": 0.465, "mean_absolute_difference_as_percent_of_the_mean_size": 74.1, "mean_absolute_difference_in_changes_between_members_as_percent_of_their_mean_size": 125.3}}}, {"quantity": "the reaction energy, in eV", "methods_and_checks": ["Plane-wave PAW DFT on slabs in the DFT code, with no zero-point terms. A learned potential proposed the structures, r²SCAN+rVV10 converged them, and any other method is a single point on those. This sort of step missed our check against measurements. Against 4 measured apparent activation energies, of silanes with silica's OH and of water with Al–CH₃, with zero-point terms added, r²SCAN+rVV10 was off by 0.27 eV on average (31% of their mean size), and too low in 2. On the same structures the error was 0.26 eV (30%) in HSE06-D3(BJ), 0.28 eV (33%) in rev-vdW-DF2, 0.48 eV (56%) in RPBE. Of 5 differences over 0.3 eV between those cases, r²SCAN+rVV10 had the right sign in 3, and was off by 0.45 eV (55%) on average. One reference was measured in supercritical CO₂, and one is our slope through two measured rates. No barrier of a metal precursor, or on a nitride, was checked. As a rough test of energies, one molecule's ligand exchanges in r²SCAN+rVV10 released this share of a whole cycle's measured heat, which includes the film's condensation: 72% for Al₂O₃. RPBE has no dispersion term, so can put a state that dispersion binds, as it does a large adsorbed molecule, far too high. The methods' agreement is therefore also counted without it."], "members": [{"member": "Co", "note": "Its own record lists a doubt. ", "r²SCAN+rVV10": 0.24, "HSE06-D3(BJ)": 0.14, "rev-vdW-DF2": 0.25, "RPBE": 0.01, "ωB97M-V": 0.27}, {"member": "Fe", "r²SCAN+rVV10": 0.06, "HSE06-D3(BJ)": -0.11, "rev-vdW-DF2": 0.03, "RPBE": -0.24, "ωB97M-V": 0.0}, {"member": "Mn", "r²SCAN+rVV10": -0.1, "HSE06-D3(BJ)": -0.16, "rev-vdW-DF2": -0.14, "RPBE": -0.34, "ωB97M-V": -0.06}, {"member": "Ni", "note": "Its own record lists a doubt.", "r²SCAN+rVV10": 0.39, "HSE06-D3(BJ)": 0.27, "rev-vdW-DF2": 0.59, "RPBE": 0.31, "ωB97M-V": 0.34}], "agreement": {"margin": 0.03, "all methods but RPBE": {"on_each_member's_sign": {"agree": 3, "disagree": 1}, "on_each_pair's_order": {"agree": 6, "disagree": 0}}, "all methods": {"on_each_member's_sign": {"agree": 2, "disagree": 1, "too_close_to_tell": 1}, "on_each_pair's_order": {"agree": 6, "disagree": 0}}, "HSE06-D3(BJ) against r²SCAN+rVV10": {"on_each_member's_sign": {"agree": 3, "disagree": 1}, "on_each_pair's_order": {"agree": 6, "disagree": 0}, "mean_difference": -0.112, "mean_absolute_difference_as_percent_of_the_mean_size": 57.0, "mean_absolute_difference_in_changes_between_members_as_percent_of_their_mean_size": 21.2}, "rev-vdW-DF2 against r²SCAN+rVV10": {"on_each_member's_sign": {"agree": 3, "disagree": 0, "too_close_to_tell": 1}, "on_each_pair's_order": {"agree": 6, "disagree": 0}, "mean_difference": 0.035, "mean_absolute_difference_as_percent_of_the_mean_size": 35.4, "mean_absolute_difference_in_changes_between_members_as_percent_of_their_mean_size": 46.1}, "ωB97M-V against r²SCAN+rVV10": {"on_each_member's_sign": {"agree": 3, "disagree": 0, "too_close_to_tell": 1}, "on_each_pair's_order": {"agree": 6, "disagree": 0}, "mean_difference": -0.01, "mean_absolute_difference_as_percent_of_the_mean_size": 22.8, "mean_absolute_difference_in_changes_between_members_as_percent_of_their_mean_size": 23.0}, "RPBE against r²SCAN+rVV10": {"on_each_member's_sign": {"agree": 2, "disagree": 1, "too_close_to_tell": 1}, "on_each_pair's_order": {"agree": 6, "disagree": 0}, "mean_difference": -0.212, "mean_absolute_difference_as_percent_of_the_mean_size": 107.6, "mean_absolute_difference_in_changes_between_members_as_percent_of_their_mean_size": 40.6}}}]}